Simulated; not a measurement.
{"formula": "UH12C8O6", "space_group": "P-1", "property": "Seebeck coefficient against doping and temperature", "of": {"carriers": "holes"}, "method": {"name": "Boltzmann equation at a constant relaxation time, on r²SCAN's bands with spin–orbit coupling and without rVV10", "program": "The DFT code and BoltzTraP2 26.3.1", "known_error": "In our only tests with gaps over 1 eV in r²SCAN, on three oxides and TiCoSb, whose gaps reach 2.2 eV, it fell short of all 14 measured coefficients, typically by a third. Our checks add no k-points between the lines that a note describes, so a value can occasionally be off by several times what they show, above all where many bands cross near an edge, as in a supercell."}, "notes": ["Each mass is that of one parabolic band with as many holes and the same conductivity or Seebeck coefficient.", "While one sign of carrier conducts, the coefficient depends on how the relaxation time changes with energy, and not on its length. The second set of values has scattering in proportion to the density of states, which in doped crystals missed measurements by more, nearly always falling short, and sometimes had the wrong sign.", "The highest power factor is sought among the dopings of 10¹⁷ to 10²¹ per cm³ that give the coefficient the carriers' own sign, and leave the Fermi level within 0.5 eV of the gap.", "Doping only moves the Fermi level in the static crystal's bands, which is crude at 10²¹ per cm³. Phonon drag and polarons are left out, and whether the crystal can be so doped or so heated isn't calculated.", "The remaining notes are on the crystal's structure and ground state.", "The gap in r²SCAN+rVV10 is typically 20 to 30% too narrow, by our tests.", "With spin–orbit coupling a gap in r²SCAN+rVV10 is usually too narrow, so it needn't be nearer the real one than the gap without."], "caution": "Some of these results are doubtful; see the notes after them.", "structure": {"cell": {"a": 4.365, "b": 5.372, "c": 10.487, "alpha": 80.05, "beta": 80.95, "gamma": 85.37}, "sites": [["U", "1a", 0, 0, 0], ["H", "2i", 0.1954, 0.7815, 0.6845], ["H", "2i", 0.2144, 0.5681, 0.3398], ["H", "2i", 0.213, 0.1805, 0.5163], ["H", "2i", 0.2975, 0.5913, 0.5626], ["H", "2i", 0.3056, -0.0017, 0.3908], ["H", "2i", 0.3145, 0.3812, 0.2198], ["C", "2i", 0.3932, 0.6966, 0.6264], ["C", "2i", 0.4092, 0.096, 0.456], ["C", "2i", 0.416, 0.4822, 0.2838], ["C", "2i", 0.4157, 0.3063, 0.8027], ["O", "2i", 0.0502, 0.738, 0.9161], ["O", "2i", 0.149, 0.2553, 0.7877], ["O", "2i", 0.4654, 0.8295, 0.1016]], "relaxed_in": "r²SCAN+rVV10", "starting_structure": "a measured one from the Crystallography Open Database"}, "values": {"net_doping_per_cm3": [1e+18, 1e+19, 1e+20, 1e+21], "seebeck_coefficient_microvolt_per_K": {"300 K": [689, 491, 296, 117], "600 K": [752, 553, 355, 156], "900 K": [778, 580, 381, 180]}, "seebeck_coefficient_with_scattering_by_density_of_states_microvolt_per_K": {"300 K": [614, 416, 221, 50], "600 K": [706, 507, 310, 118], "900 K": [750, 552, 354, 158]}, "seebeck_coefficient_by_axis_microvolt_per_K": {"best conducting": {"300 K": [682, 484, 289, 109], "600 K": [746, 548, 350, 150], "900 K": [774, 575, 377, 176]}, "second": {"300 K": [709, 511, 316, 134], "600 K": [764, 566, 368, 167], "900 K": [790, 591, 392, 191]}, "third": {"300 K": [699, 501, 309, 143], "600 K": [766, 568, 370, 170], "900 K": [786, 588, 389, 187]}}, "conductivity_over_relaxation_time_1e18_per_ohm_m_s": {"300 K": [0.009, 0.09, 0.87, 6.6], "600 K": [0.0048, 0.048, 0.47, 4.0], "900 K": [0.0032, 0.032, 0.32, 2.8]}, "conductivity_over_relaxation_time_by_axis_1e18_per_ohm_m_s": {"best conducting": {"300 K": [0.02, 0.2, 1.9, 14], "600 K": [0.01, 0.1, 1.0, 8.3], "900 K": [0.0067, 0.067, 0.66, 5.7]}, "second": {"300 K": [0.006, 0.06, 0.59, 5.0], "600 K": [0.0037, 0.037, 0.36, 3.2], "900 K": [0.0026, 0.026, 0.26, 2.3]}, "third": {"300 K": [0.00094, 0.0093, 0.09, 0.74], "600 K": [0.00057, 0.0057, 0.056, 0.5], "900 K": [0.0004, 0.004, 0.04, 0.36]}}, "fermi_level_below_the_valence_band_top_eV": {"300 K": [-0.15, -0.09, -0.02, 0.05], "600 K": [-0.36, -0.24, -0.12, 0.01], "900 K": [-0.59, -0.41, -0.23, -0.04]}, "conductivity_mass_in_electron_masses": {"300 K": [3.1, 3.1, 3.2, 4.2], "600 K": [5.8, 5.8, 5.9, 7.1], "900 K": [8.7, 8.7, 8.8, 10]}, "seebeck_mass_in_electron_masses": {"300 K": [4.5, 4.5, 4.6, 4.3], "600 K": [3.7, 3.7, 3.7, 3.2], "900 K": [3.0, 3.0, 3.0, 2.7]}, "highest_power_factor_over_relaxation_time_1e10_W_per_m_K2_s": {"300 K": 11, "600 K": 10, "900 K": 9.2}, "doping_at_that_power_factor_per_cm3": {"300 K": 4e+20, "600 K": 6e+20, "900 K": 8e+20}, "seebeck_coefficient_at_that_power_factor_microvolt_per_K": {"300 K": 176, "600 K": 196, "900 K": 201}, "gap_of_these_bands_eV": 2.4}, "ground_state": {"method": "r²SCAN+rVV10", "program": "dft", "energy_above_hull_meV_per_atom": 107, "magnetic_order": "none"}, "notes_on_the_results": {"notes": ["Those differ slightly, which adds to the error of any difference between the runs, and can by itself fail a check.", "The bands have a gap of 2.40 eV, against a gap of 2.72 eV without spin–orbit coupling. r²SCAN puts empty f bands too low and filled ones too high, so these results would be unreliable if the narrow f bands of U lay near a band edge, which this calculation doesn't tell.", "Within 0.3 eV of their top, the valence bands have maxima at the zone-boundary point k = (0, 0, 0.5) (one valley), at the zone-boundary point k = (0.5, 0, 0) (one valley, 0.07 eV lower) and at the zone-boundary point k = (0, 0, 0.5) (one valley, 0.27 eV lower). Here k is in the reciprocal axes of the conventional cell. Valleys with a barrier of under 15 meV between them count as one. Where two bands cross, the interpolation can make the crossing look like a valley.", "The sums count the calculated bands' states within 1.2 eV of the band edges, with BoltzTraP2's limit on the Fermi function's argument (fd._FD_XMAX) set to 60. For the second set, our script finds the mean squared velocity at each energy in bins of 0.005 meV, on up to eight randomly shifted k-meshes.", "BoltzTraP2 interpolated the bands from 710 k-points that symmetry leaves distinct, and misses further points near the edges by about 1 meV. The crystal's lattice planes lie up to 10.2 Å apart, so each k-point near a band edge was put on a line of 12 across the zone, at right angles to those planes. As a check, the sums were repeated with lines of half as many, and with a Fourier series that is smoother from one line to the next, each time with other random shifts. That changes the given tables of Seebeck coefficients and conductivities by 1% or less, with a coefficient's size taken as at least 86 μV/K and at most 500.", "The values without an axis are for grains of all orientations side by side. In so low a symmetry the axes are the conductivity's principal ones, which are found anew at each doping and temperature. It can conduct under 5% as well along the third as it does at best, so the coefficient there is of little use.", "The remaining notes are on the crystal's structure and ground state.", "Its volume ends 6% smaller than in the measured structure from which it began. The calculation leaves out thermal and zero-point expansion."]}, "run_times": {"this_property": ["r²SCAN single point, 2 runs (27 atoms): 5 s (48 k-points) and 12 s (180 k-points) on 16 vCPUs (AMD EPYC).", "r²SCAN single point with band energies, 2 runs (27 atoms, 48 k-points): 8 s (bands at 37 k-points) and 14 s (bands at 147 k-points) on 16 vCPUs (AMD EPYC).", "r²SCAN+SOC single point with band energies, 2 runs (27 atoms, 48 k-points): 25 s (bands at 91 k-points) and 34 s (bands at 123 k-points) on 16 vCPUs (AMD EPYC).", "r²SCAN+SOC single point with band energies, 3 runs (27 atoms, 48 k-points): from 5.1 min to 9.2 min (both of those: bands at 181 k-points) on 16 vCPUs (Intel Xeon), summing to 20 min.", "BoltzTraP2, band interpolation and Boltzmann transport, 3 runs (27 atoms, 12 bands): from 13 s (356 irreducible k-points) to 28 s (710 irreducible k-points) on 4 vCPUs (AMD EPYC), summing to 61 s.", "BoltzTraP2, band interpolation and search for valleys (27 atoms, 12 bands, 174 irreducible k-points): 2 s on 4 vCPUs (Intel Xeon).", "Together these used 5.9 vCPU-hours."]}}